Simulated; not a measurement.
{"formula": "Na3PS4", "space_group": "P-42_1c", "property": "relaxed structure and ground state", "method": {"name": "BLYP", "program": "dft", "in_general": "The crystal is relaxed with density functional theory in a plane-wave PAW code, using BLYP, a GGA functional, with spin. DFT starts from a learned potential's guess (PET-MAD or PET-OMat) where that lies near the starting structure, and from the starting structure too where the guess goes far. A few collinear magnetic orders are tried wherever a moment survives, and the relaxation keeps the starting symmetry unless such an order lowers it. All this is at 0 K, for perfectly ordered crystals, without zero-point energy, spin–orbit coupling, a Hubbard U or long-range dispersion forces."}, "values": {"volume_Å3_per_atom": 23.4, "density_g_per_cm3": 2.02, "formation_energy_eV_per_atom": -0.93, "band_gap_eV": 2.24, "least_direct_gap_eV": 2.24, "magnetic_order": "none"}, "structure": {"cell": {"a": 7.157, "c": 7.308}, "sites": [["Na", "2a", 0, 0, 0], ["Na", "4d", 0, 0.5, 0.1033], ["P", "2b", 0, 0, 0.5], ["S", "8e", 0.1493, 0.1877, 0.3365]], "relaxed_in": "BLYP", "starting_structure": "a measured one from the Crystallography Open Database", "before_relaxation": {"space_group": "P-42_1c", "cell": {"a": 6.959, "c": 7.083}, "sites": [["Na", "2a", 0, 0, 0], ["Na", "4d", 0, 0.5, 0.0719], ["P", "2b", 0, 0, 0.5], ["S", "8e", 0.1545, 0.1859, 0.3339]]}}, "measured": ["Measured at 300 K: a = 6.959 Å and c = 7.083 Å (Nishimura et al., Journal of Materials Chemistry A, 2017; COD 7229732). The relaxed volume is 9.1% larger. In the measured cell, the relaxed fractional coordinates put every atom within 0.23 Å of its measured place."], "notes_on_the_results": {"notes": ["Relaxed Na₃PS₄: space group P-42_1c, 16 atoms in the primitive cell, 23.40 Å³ per atom, 2.02 g/cm³", "Neighbours: Na1 has 8 S (4 at 3.00 and 4 at 3.57 Å) [NaS₈ triangular dodecahedron]. Na2 has 6 S (2 at 2.88, 2 at 3.01 and 2 at 3.15 Å). P has 4 S at 2.09 Å. S has 1 P at 2.09 Å and 5 Na (4 at 2.88 to 3.15 and 1 at 3.57 Å). The shortest Na–Na distance is 3.65 Å and Na–P 3.65 Å.", "Formation energy: −0.930 eV per atom, from bcc Na (space group Im-3m), black P (space group Cmce; measured enthalpies usually start from red P or else from white P, which lies higher) and orthorhombic S₈ (space group Fddd).", "Magnetism: no moments survive from a start with parallel spins.", "Band gap (BLYP): 2.24 eV, direct, at Γ."]}, "run_times": {"this_calculation": ["BLYP single point, 2 runs (16 atoms): 8 s (36 k-points, spin-polarised) and 22 s (96 k-points) on 4 vCPUs.", "BLYP relaxation (16 atoms, 36 k-points, 7 steps): 11 s on 4 vCPUs (AMD EPYC).", "BLYP single point with band energies, 2 runs (16 atoms, 36 k-points): 13 s (bands at 3 k-points) and 23 s (bands at 24 k-points) on 4 vCPUs (Intel Xeon).", "Together these used 5.1 vCPU-minutes."]}}